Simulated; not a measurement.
{"formula": "Cu2GeSe3", "space_group": "Imm2", "property": "vacancy", "of": {"defect": "Ge vacancy", "ends_as": "Cu on Ge's site beside a vacancy of Cu", "charge": 0}, "method": {"name": "r²SCAN supercell, relaxed in a fixed cell", "program": "dft", "known_error": "In 25 pure metals the vacancy's energy was 0.3 eV from the measured one on average and up to 1.1 eV off; no alloy or metallic compound was checked, and of magnetic compounds only two oxides, whose O vacancies were 0.3 and 0.9 eV too high."}, "notes": ["It is in a supercell of 48 atoms that repeats every 9.7 Å.", "The remaining notes are on the crystal's structure and ground state.", "r²SCAN puts Cu's and Ag's filled d levels too high, so such a compound's gap is typically 0.6 to 1.1 eV too narrow, and can close."], "caution": "Some of these results are doubtful; see the notes after them.", "values": {"formation_energy_with_its_atom_put_in_its_element_eV": 0.8, "the_same_with_no_atom_moved_eV": 1.83, "element_as": "Ge (space group Fd-3m)", "change_of_net_moment_muB": 0.0}, "structure": {"cell": {"a": 3.986, "b": 11.727, "c": 5.537}, "sites": [["Cu", "4d", 0, 0.3327, 0], ["Ge", "2a", 0, 0, 0.0293], ["Se", "2b", 0, 0.5, 0.255], ["Se", "4d", 0, 0.1699, 0.2629]], "relaxed_in": "r²SCAN", "starting_structure": "a calculated one from the Materials Project"}, "ground_state": {"method": "r²SCAN", "program": "dft", "energy_above_hull_meV_per_atom": 12, "magnetic_order": "none"}, "notes_on_the_results": {"notes": ["Relaxing moves the nearest atoms: 4 Se by between 0.08 Å inwards and 0.03 Å outwards. One Cu atom moves into the empty site and leaves its own, so the defect is an antisite beside a vacancy of Cu. The distances that shorten by 0.4 Å or more, to under 3.6 Å, are 1 Cu–Se from 6.12 to 2.37 Å and 2 Cu–Se from 4.67 to 2.41 Å.", "A learned potential (PET-OMat) gave DFT its first guess, and found no other low minimum by pushing the atoms around this vacancy. The potential also relaxed nearby atoms of other elements into the empty site. Only its lowest result was a further starting structure for DFT, with one Cu moved in from 4.1 Å away. That led to the lowest form. No run began with a new bond between the anions around the site that the Cu left, which might lower the form with the moved Cu. A form with the site still empty could persist behind a barrier, which wasn't calculated. Such a search can miss a still lower form. Also relaxed: the same site from its first guess, 0.55 eV higher (its largest move is Cu's 0.15 Å).", "The crystal lies above a mixture that has elemental Ge, so Ge's chemical potential in it may be above the element's, which would raise the energy by as much."]}, "run_times": {"this_property": ["The learned potential PET-OMat, relaxations of a supercell with a vacancy (47 atoms, 1 defect position): 33 s on 16 vCPUs (Intel Xeon).", "r²SCAN relaxation in a fixed cell, 3 runs (16 k-points, 5 steps): from 53 s (47 atoms) to 2.2 min (48 atoms) on 16 vCPUs, summing to 4.3 min.", "r²SCAN single point, 6 runs: from 34 s (6 atoms, 1,152 k-points) to 13 min (47 atoms, 144 k-points) on 16 vCPUs, summing to 19 min.", "r²SCAN single point, 3 runs: from 10 s (6 atoms, 128 k-points) to 8.1 min (47 atoms, 16 k-points, spin-polarised) on 4 vCPUs, summing to 15 min.", "Together these used 7.4 vCPU-hours.", "Its runs, timed or not, include those on the perfect crystal, but not any shared ones behind its element's energy.", "Besides those, the learned potential PET-OMat, relaxations with an atom of another element moved into the empty site: 5 min on 16 vCPUs (AMD EPYC), for 64 vacancies at once."]}}